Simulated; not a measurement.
{"formula": "K3Tl5Br8", "space_group": "R-3m", "property": "lattice thermal conductivity", "of": {"temperature_K": 600}, "method": {"name": "the phonons' Boltzmann equation with three-phonon, four-phonon and isotope scattering, and wave-like tunnelling between branches, on forces from r²SCAN+rVV10", "program": "The DFT code, phono3py 4.13 and FourPhonon 1.3, with our own scripts for the force constants", "known_error": "In our tests near 300 K, some in PBEsol, crystals that were too anharmonic for this method or had imaginary modes came out at 0.3 to 4 times the measured value."}, "notes": ["The crystal is taken as perfectly ordered, and any mixing of its elements on one kind of site, as in a solid solution, would usually lower the conductivity, and greatly if their masses differ widely.", "An element's sites are numbered in the order in which the structure lists them.", "Wavevectors q are in the reciprocal axes of the conventional cell.", "The vibrations are calculated without spin–orbit coupling, which can shift them with such heavy atoms.", "The remaining notes are on the crystal's structure and ground state.", "Without spin–orbit coupling, the gap in r²SCAN+rVV10 of a halide of Tl or Pb is typically about 10% too narrow.", "With spin–orbit coupling a gap in r²SCAN+rVV10 is usually too narrow, so it needn't be nearer the real one than the gap without."], "caution": "Some of these results are doubtful; see the notes after them.", "structure": {"cell": {"a": 9.285, "c": 22.937}, "sites": [["K", "9d", 0.5, 0, 0.5], ["Tl", "3a", 0, 0, 0], ["Tl", "3b", 0, 0, 0.5], ["Tl", "9e", 0.5, 0, 0], ["Br", "6c", 0, 0, 0.2478], ["Br", "18h", 0.165, 0.835, 0.085]], "relaxed_in": "r²SCAN+rVV10", "starting_structure": "a calculated one from the Alexandria database"}, "values": {"conductivity_W_per_m_K": null}, "ground_state": {"method": "r²SCAN+rVV10", "program": "dft", "energy_above_hull_meV_per_atom": 23, "magnetic_order": "none"}, "notes_on_the_results": {"notes": ["The conductivity isn't settled, since in displacements as large as thermal motion's at 600 K the cubic forces are 53.1% of the harmonic ones, and we trust force constants of the lattice at rest only up to 30%. The fitted force constants give no imaginary phonon.", "Its phonons' widths are on average 26.0% of their frequencies, counting none as over 100%, where we trust this perturbation theory only up to 8%. Without four-phonon scattering, whose calculated rates are unsure once they are so high, the mean width would be 13.2%. The solution itself came to 0.44 W/(m K), as a mean over directions. That and the figures below may be far off, and count as no values. In our tests, crystals that were too anharmonic mostly came out at 0.4 to 0.9 times their measured conductivities, but CuI at 4 times. The force constants were fitted to the forces in 84 randomly displaced supercells, with Born charges found by perturbation theory with r²SCAN.", "By direction, the solution came to 0.42 W/(m K) in the plane of a and b, and 0.47 along c.", "The heat capacity is 1.16 MJ/(m³ K). In displacements as large as classical thermal motion's, the cubic forces are 53% of the harmonic ones. The strongest bonds set that figure, which says little of a loosely held atom. Over all the modes, most of which carry little heat, the phonons' widths are on average 26.0% of their frequencies, and would be 13.2% without four-phonon scattering. Four-phonon collisions make 27% of the scattering of those that carry the heat.", "Half of the heat is carried by phonons below 21 cm⁻¹, and nine tenths below 39, in a spectrum that reaches 152 and whose widest gap runs from 111 to 120. Half is carried by free paths of over 3.3 nm, in modes that hold 2.7% of the heat capacity. Half is carried by phonons that are faster than 1.4 km/s, and half by those that live longer than 2.2 ps. These medians follow whichever modes still carry the heat, so more scattering can raise them.", "By frequency, in steps of 10 cm⁻¹ from zero, the shares of the heat are 12, 36, 34, 8, 2, 2 and 1%, with 5% above 70. By branch, counted from the lowest at each wavevector, the first 6 carry 27, 19, 13, 8, 7 and 4%, and the other 42 together 22%.", "These are the 8 modes with the largest shares of the heat on this mesh of 441 wavevectors, each with its number of equivalent wavevectors, its frequency, speed and lifetime, and their joint share: branch 1 at q = (1/7, 0, 1/3), ×6, 8 cm⁻¹, 2.2 km/s, 8.1 ps, 2.5%; branch 1 at q = (1/7, 1/7, 1/3), ×12, 11 cm⁻¹, 2.1 km/s, 5.1 ps, 2.4%; branch 3 at q = (1/7, 0, 0), ×6, 15 cm⁻¹, 2.8 km/s, 3.9 ps, 2.4%; branch 2 at q = (1/7, 0, 0), ×6, 9 cm⁻¹, 2.1 km/s, 6.4 ps, 2.2%; branch 2 at q = (1/7, 1/7, 1/3), ×12, 15 cm⁻¹, 2.4 km/s, 3.0 ps, 1.8%; branch 1 at q = (1/7, 0, 0), ×6, 8 cm⁻¹, 1.8 km/s, 6.9 ps, 1.8%; branch 2 at q = (0, 1/7, 1/3), ×6, 6 cm⁻¹, 0.90 km/s, 33 ps, 1.7%; branch 3 at q = (0, 0, 1/3), ×2, 11 cm⁻¹, 2.2 km/s, 15 ps, 1.6%. The modes nearest Γ also stand for the longer waves that the mesh misses, so their shares, and those of the lowest frequencies, depend on the mesh. The four-phonon rates are sampled at random, so the lifetime and share of a mode that is scattered mostly that way can be far off.", "It would be 23% higher without four-phonon scattering, the same with one isotope of each element, and the same by relaxation times, which treat every collision as resisting the flow. Tunnelling between modes gives 46% of it, or 0.20 W/(m K), which is left out of the shares of the heat above. Our own correction for the longest sound waves, which phono3py's mesh samples poorly, gives 4% of the conductivity. In grains of 100 nm, whose walls scatter every phonon, it is 0.43 W/(m K), or 98% as much. That includes 0.20 W/(m K) of tunnelling, which was calculated again with the walls' scattering added to the modes' widths. Of the heat in those grains, tunnelling aside, half is carried below 21 cm⁻¹ and nine tenths below 42, and the lowest three branches carry 58%. With tunnelling, the conductivity within such a grain is 0.41 W/(m K) along a, 0.41 along b and 0.45 along c. Tunnelling isn't calculated again for the mean values without four-phonon scattering and with one isotope of each element, but is held at 0.20 W/(m K).", "By the fitted force constants, the lowest optical mode at Γ is 16 cm⁻¹, moving the atoms mostly perpendicular to c, with 57% of its kinetic energy on Tl (22% on Tl1 and 19% on Tl3) and 40% on Br (27% on Br2 and 13% on Br1); and the lowest mode of the waves that double the cell, at q = (0, 1/2, 1), is 12 cm⁻¹, with 66% of its kinetic energy on Tl (29% on Tl2 and 27% on Tl1) and 33% on Br (33% on Br2). Under 40 cm⁻¹ the fit can be off by tens of cm⁻¹, and can hide a weak instability. A mode can be low because its atoms are heavy, so these shares needn't show which atom is held most loosely.", "At 600 K its phonons are strongly damped. Heat then also shifts their frequencies, which is left out, and can change the value by a third or more. This cell is nearly made up of copies of a smaller one, whose branches it folds together, so tunnelling's share isn't settled. In our test, on structures that a learned potential relaxed and with its forces, practically pure MgO, Si and AlN in cells of 16 to 64 atoms got 11 to 25% less conductivity than in their own cells, and up to 22% of it counted as tunnelling, against under 1%.", "A separate calculation of its harmonic spectrum, by frozen waves, found no imaginary mode at its own wavevectors."]}, "run_times": {"this_property": ["Drawing of randomly displaced supercells: 2 s on 4 vCPUs (AMD EPYC).", "r²SCAN+rVV10 single point, 88 runs: from 7 s (48 atoms, 2 k-points) to 71 s (80 atoms, 4 k-points) on 16 vCPUs (Intel Xeon), summing to 30 min.", "r²SCAN DFPT permittivity and Born charges with their ground state (16 atoms, 3×3×3 k-mesh, further k-points of its own for the field's response): 50 s on 16 vCPUs (Intel Xeon).", "phono3py and FourPhonon, phonon Boltzmann transport with three-phonon scattering and randomly sampled four-phonon processes, after a fit of force constants to given forces (16 atoms, 441 three-phonon q-points): 3.0 min on 16 vCPUs (AMD EPYC).", "Together these used 9.0 vCPU-hours."]}}